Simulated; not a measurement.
{"formula": "MoTe2", "space_group": "P-6m2", "property": "point defect", "of": {"defect": "F on Te's site", "site": ["Te", "2h", "1/3", "2/3", 0.0815]}, "method": {"name": "r²SCAN+rVV10 supercell at one k-point, searched from several starting structures in PBEsol, corrected for its size, and set against HSE06's band edges", "program": "VASP 6.6.1, with our DFT code for the band edges and the permittivity, and pydefect 0.10.1 for the correction", "known_error": "Twenty donors' levels were 0.15 eV from measured ones on average, but the seven deeper than 0.1 eV were 0.4 off and the worst 1.4; formation energies were 0.5 eV off for Schottky and Frenkel pairs, nearly all in halides, and a like calculation of neutral oxygen vacancies was 0.8 eV off."}, "notes": ["F₂ is taken as no richer than at 1000 K and 1 bar, and all else is at 0 K.", "Only the nearest neighbours are listed, so longer bonds may be left out.", "The remaining notes are on the crystal's structure and ground state.", "Without spin–orbit coupling, a narrow gap in r²SCAN+rVV10 of a compound of Sb, Te, Hg or Tl can be too wide as well as too narrow."], "caution": "Some of these results are doubtful; see the notes after them.", "values": {"host_band_gap_eV": 1.28, "stable_charges": [1, 0], "transition_levels": [{"charges": "+1/0", "above_valence_band_eV": 0.72, "below_conduction_band_eV": 0.56}], "formation_energy_with_fermi_level_at_valence_band_top_eV": {"+1": 1.19, "0": 1.91, "-1": 3.22}, "formation_energy_with_fermi_level_in_mid_gap_eV": 1.83, "growth_for_these_energies": {"favours_the_defect": "most", "chemical_potentials_from_elements_at_0_K_eV": {"F": -3.38, "Te": -0.31}, "in_equilibrium_with": ["solid Mo₃Te₄ from the Materials Project", "solid MoF₃ from the Materials Project"]}, "unpaired_electrons": {"+1": 0, "0": 1}, "capture_of_a_carrier": {"charge_before": 0, "captures": "hole", "zero_phonon_line_eV": 0.72, "relaxation_energy_eV": 0.39, "mean_phonon_energy_meV": 14, "huang_rhys_factor": 27.3, "classical_barrier_to_nonradiative_capture_eV": 0.07, "emission_peak_if_radiative_eV": null, "emission_width_at_300_K_eV": null}}, "structure": {"cell": {"a": 3.54, "c": 22.015}, "sites": [["Mo", "1a", 0, 0, 0], ["Mo", "2h", "1/3", "2/3", 0.3222], ["Te", "2g", 0, 0, 0.2406], ["Te", "2g", 0, 0, 0.4037], ["Te", "2h", "1/3", "2/3", 0.0815]], "relaxed_in": "r²SCAN+rVV10", "starting_structure": "a calculated one from the Alexandria database"}, "ground_state": {"method": "r²SCAN+rVV10", "program": "our DFT code", "energy_above_hull_meV_per_atom": 11, "magnetic_order": "none"}, "notes_on_the_results": {"notes": ["Charges from +1 to −1 were calculated, in a supercell of 81 atoms whose images lie 10.6 Å apart. There, at one mean-value k-point, away from Γ, VASP relaxed eleven defect structures with PBEsol, and then, with r²SCAN+rVV10, the best at each charge that the defect held. A relaxation stops, often at its first step in the second functional, once it is predicted to gain under 4 meV more in the first or 8 meV in the second, and that gain is counted. One that runs out of steps may have up to 50 meV left. The size correction (after Kumagai and Oba) uses a static permittivity of 7.2 to 19.6 by axis. Of three sites it is on the one that is lowest at a charge of +1, by 0.02 and 0.11 eV in PBEsol. Its other charges were started only there, and on another site its levels may differ.", "Aligned by the mean electrostatic potential, HSE06's valence-band top lies 0.21 eV below r²SCAN+rVV10's, and its conduction-band bottom 0.13 eV above r²SCAN+rVV10's, whose gap is 0.93 eV with the supercell's settings. These values leave out spin–orbit coupling, which narrows the ground state's gap by 0.02 eV. Unless it is said below, a deep level stays put while those edges move, so its depth changes by that edge's shift.", "No negative state was found to be stable in the gap (though the crossing (0/−1) lies only 0.04 eV inside the conduction band).", "At a charge of +1, it has 3 Mo at 2.26 Å, where Te had 3 Mo at 2.72 Å, and lies 0.7 Å off the site. At a charge of 0, with one unpaired electron and 78% of the atoms' spin on one Mo, it has 3 Mo at 2.17 to 2.91 Å, where Te had 3 Mo at 2.72 Å, and lies 0.7 Å off the site.", "At a charge of 0 the defect can capture a hole from the valence-band top, which frees 0.72 eV. The atoms then move, by 4.5 amu^½ Å in mass-weighted distance, and give 0.39 eV to phonons, so the emission peaks at 0.33 eV. By the forces that set off that motion, the phonons' mean energy is 14 meV, and so the Huang–Rhys factor is 27. That makes the band 0.18 eV wide at half its height in the cold, and 0.34 eV at 300 K. The two states' parabolas cross 0.07 eV up, which is the classical barrier to capture without light. Any error in HSE06's gap passes into these energies. Stiff modes rule the phonons' mean energy, so the Huang–Rhys factor is a lower bound. By these energies so much of what the capture frees goes to phonons that it would hardly give light, so its peak and width are only for information. In our tests in GaN, this method's emission peaks were 0.15 to 0.9 eV too low.", "The remaining notes are on the crystal's structure and ground state.", "The crystal lies 11 meV per atom above another structure of this formula, a measured one (COD 9009147) in space group P6_3/mmc."]}, "run_times": {"this_property": ["Our DFT code, r²SCAN single point, 2 runs (9 atoms): 6 s (49 k-points) and 12 s (242 k-points) on 4 vCPUs (AMD EPYC).", "Our DFT code, r²SCAN single point with band energies, 3 runs (9 atoms): from 11 s (128 k-points, bands at 4 k-points) to 22 s (162 k-points, bands at 75 k-points) on 4 vCPUs (AMD EPYC), summing to 47 s.", "Our DFT code, HSE06 single point with band energies (9 atoms, 128 k-points, bands at 3 k-points): 1.9 min on 16 vCPUs (AMD EPYC).", "Our DFT code, HSE06 single point (9 atoms, 128 k-points): 57 s on 16 vCPUs (AMD EPYC).", "Our DFT code, r²SCAN DFPT Γ-point phonons, permittivity and Born charges with their ground state (9 atoms, 162 k-points, further k-points of its own for the field's response): 67 s on 16 vCPUs (AMD EPYC).", "pydefect, finite-size charge corrections, 15 runs: 2 to 7 s each on 4 vCPUs, summing to 52 s.", "Its runs, timed or not, include those on the perfect crystal, and any on an element, but not those behind its hull of competing phases."]}}